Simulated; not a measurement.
{"formula": "VSbO5", "space_group": "C2/c", "property": "electric field gradients and quadrupole couplings", "method": {"name": "r²SCAN", "program": "dft", "known_error": "In our tests on 74 crystals, 83 quadrupole couplings of various elements lay typically 10% from the measured ones, and within 25% four times in five, though small ones can be far off."}, "notes": ["The gradients are for atoms at rest. Vzz is the tensor's principal value of largest size. A coupling is the size of eQVzz/h, for the isotope's tabulated quadrupole moment Q (Stone, IAEA, INDC(NDS)-0833, 2021). A site's number counts its element's sites in the structure's order.", "Spin–orbit coupling is left out, which can move the gradients at and beside Sb. In our tests it moved some heavy elements' by next to nothing, and Bi's in Bi₂Se₃ by over half.", "The remaining notes are on the crystal's structure and ground state.", "In our tests on thirteen oxides of pentavalent V, the gap in r²SCAN was from 13% narrower than the measured one to 30% wider, and more often wider."], "values": {"sites": {"V": {"Vzz_1e21_V_per_m2": 3.93, "asymmetry": 0.06, "isotope": "51V", "quadrupole_coupling_size_MHz": 4.94, "highest_NQR_line_MHz": 1.06}, "Sb": {"Vzz_1e21_V_per_m2": -13.1, "asymmetry": 0.25, "Vzz_axis": "towards a neighbouring O", "isotope": "121Sb", "quadrupole_coupling_size_MHz": 172, "highest_NQR_line_MHz": 50.9}, "O1": {"Vzz_1e21_V_per_m2": 13.6, "asymmetry": 0.61, "isotope": "17O", "quadrupole_coupling_size_MHz": 8.44, "highest_NQR_line_MHz": 2.38}, "O2": {"Vzz_1e21_V_per_m2": 7.26, "asymmetry": 0.33, "isotope": "17O", "quadrupole_coupling_size_MHz": 4.49, "highest_NQR_line_MHz": 1.32}, "O3": {"Vzz_1e21_V_per_m2": 8.22, "asymmetry": 0.12, "isotope": "17O", "quadrupole_coupling_size_MHz": 5.09, "highest_NQR_line_MHz": 1.52}}}, "structure": {"cell": {"a": 7.085, "b": 8.637, "c": 7.204, "beta": 113.9}, "sites": [["V", "4e", 0, 0.3366, 0.25], ["Sb", "4a", 0, 0, 0], ["O", "4e", 0, 0.9219, 0.25], ["O", "8f", 0.0769, 0.2147, 0.1091], ["O", "8f", 0.202, 0.4481, 0.406]], "relaxed_in": "r²SCAN", "starting_structure": "a calculated one, made by putting other elements into a structure from the Materials Project or the Crystallography Open Database and relaxing it with the learned potential PET-OMat"}, "ground_state": {"method": "r²SCAN", "program": "dft", "energy_above_hull_meV_per_atom": 0, "magnetic_order": "none"}, "notes_on_the_results": {"notes": ["By Löwdin's projections, Sb's p orbital along the axis of Vzz holds 0.57 electrons, and the two across it 0.57 each on average. These counts move charge from anions to cations, so they compare only between sites with like neighbours, and to about 0.03 electron. In our tests an imbalance of under 0.2 electron followed the gradient poorly."]}, "run_times": {"this_property": ["r²SCAN single point with electric field gradients (14 atoms, 245 k-points): 8 s on 16 vCPUs (AMD EPYC).", "r²SCAN single point (14 atoms, 245 k-points): 10 s on 16 vCPUs (AMD EPYC).", "Together these used 4.8 vCPU-minutes."]}}